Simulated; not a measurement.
{"formula": "Sc2Pd5Ag", "space_group": "Pbam", "property": "Bader charges", "method": {"name": "r²SCAN, with Bader's analysis of the density", "program": "our DFT code", "known_error": "In our tests on over 100 crystals, our DFT code's and VASP's mean charges of an element differed by 0.01 e in the median, and by about 0.3 e at most, in perchlorates, where our DFT code's match a calculation with all the electrons."}, "notes": ["A Bader charge is not an oxidation state: in a salt it's usually smaller, and in an alloy it also counts how the atoms share the space.", "Our own script averages the atoms' charges, and gives any maximum of the density on a bond between two like atoms of a non-metal or metalloid to those atoms.", "Electrons between the atoms, as in an electride, count as an atom's unless the density has a maximum there."], "values": {"mean_charges_e": {"Sc": 1.65, "Pd": -0.61, "Ag": -0.26}, "mean_basin_volumes_Å3": {"Sc": 10.0, "Pd": 18.1, "Ag": 17.2}}, "structure": {"cell": {"a": 5.621, "b": 11.225, "c": 4.044}, "sites": [["Sc", "4g", 0.2252, 0.1322, 0], ["Pd", "2b", 0, 0, 0.5], ["Pd", "4g", 0.2357, 0.3776, 0], ["Pd", "4h", 0.0208, 0.7499, 0.5], ["Ag", "2d", 0, 0.5, 0.5]], "relaxed_in": "r²SCAN", "starting_structure": "a calculated one from the Alexandria database"}, "ground_state": {"method": "r²SCAN", "program": "our DFT code", "energy_above_hull_meV_per_atom": 0, "magnetic_order": "none"}, "run_times": {"this_property": ["Our DFT code, r²SCAN single point with Bader charges (16 atoms, 378 k-points): 24 s on 16 vCPUs (AMD EPYC)."]}}